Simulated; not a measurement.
{"material": "amorphous SiO₂/largely crystalline HfO₂ with an oxide layer of 50% Al and 50% Ba", "family": "dipole layers between amorphous silica and largely crystalline hafnia", "design": {"dopant": "Ba", "codopant": "Al", "share": 50}, "added_cations_1e14_per_cm2": {"Al": 3.63, "Ba": 3.63}, "method": "Learned potentials made this structure. NEP89 quenched the two films, and PET-MAD relaxed them, and then, with every mass set to 25 u, melted the middle of the stack at 5000 K, held it at 3200 K for 4.5 ps, cooled it to 1400 K in 9 ps and then to 100 K, and relaxed it. r²SCAN at 500 eV (PAW, Γ point, dipole correction) then relaxed it for up to 12 steps, towards 0.12 eV/Å. Atoms tagged 0 stayed where the potentials put them, and those tagged 2 moved as one body. The undoped stacks' and crystalline oxides' values were calculated beforehand in the DFT code, with the same PAW files. A threshold shift is the vacuum step of a blank, which is the same stack with a layer of HfO₂, less this stack's.", "check_against_measurements": "This method missed its check: for six elements, differences between mean shifts were 0.32 V off, where 0.25 was allowed and predicting no change gives 0.44. That supports a large change's direction, and not its size. The other quantities are unchecked. Measured with Al alone, in other stacks: +40 mV for each 10¹⁴/cm² (Suarez-Segovia et al., IEEE Electron Device Letters), and +0.12 V for 0.56 nm of its oxide (Zheng et al., IEEE Transactions on Electron Devices, 2022). No measured shift was compared for Ba.", "limits": "There is no silicon channel, gate metal or fixed charge, and the layer was put at the interface by hand. The potentials have no explicit long-range electrostatics. PET-MAD's energies favour large dipoles more than r²SCAN's do, so it probably exaggerates differences between layers. The slab's free faces can set its gap. The melt's height is fixed by an assumed volume for each oxide, which the added thickness mostly repeats.", "note": "This is one small glass. Its step scatters from glass to glass by 0.6 to 1.2 V, depending on the layer, so only the mean of many is a prediction. A state's shares are as the DFT code divides it among the atoms, and another division would give other shares.", "zero_of_the_shifts": "The blank only adds HfO₂ to HfO₂, which should shift nothing, yet its vacuum step lies 0.26 ± 0.05 V from that of the stack with no layer, for an unknown cause. So the zero of these shifts is unsure by about that much, and those from the blank were mostly more negative than the measured ones.", "threshold_shift_of_all_cells_V": {"mean": -0.695, "standard_error": 0.081, "cells": 128, "mean_from_the_stack_with_no_layer": -0.43}, "r2SCAN": {"vacuum_step_hafnia_less_silica_eV": -1.646, "slab_gap_eV": 3.945, "highest_filled_state_shares": {"O": 0.94, "Si": 0.06, "Hf": 0.0, "Al": 0.0, "Ba": 0.0}, "lowest_empty_state_shares": {"O": 0.4, "Si": 0.0, "Hf": 0.59, "Al": 0.0, "Ba": 0.0}, "threshold_shift_V": -0.195, "largest_force_left_eV_per_angstrom": 0.098, "dopants": {"Al": {"effective_coordination_number": 4.37, "oxygen_bond_angstrom": 1.814, "share_of_its_oxygens_on_Si": 0.53, "share_of_its_oxygens_on_Hf": 0.4}, "Ba": {"effective_coordination_number": 6.14, "oxygen_bond_angstrom": 2.81, "share_of_its_oxygens_on_Si": 0.57, "share_of_its_oxygens_on_Hf": 0.52}}, "Si_O_Si_bridges": 41, "oxygens_on_one_Si": 13, "O_O_bonds": 0}, "structure_from_the_learned_potentials": {"cell_angstrom": [10.5, 10.5, 29.0], "elements": "O Si O Si O O Si Si O Si O Si O O O O Si O O O O Si Si O O O Si O O O O O Si O O O O Si O O O O Si O O Si Si Si O O O Si O O Si O O O O O O Si Si O O O O O Si Si Si Si O Hf O O Hf O O O Hf Hf O O O Hf O Hf O Hf O O Hf O O O O Hf O O O O O Hf Hf O O Hf Hf O O Hf Hf O Hf O O Hf O O O O O O O O Hf O Hf O Hf O O O O O O Hf O O O Hf Hf Hf Al O O O O Al Al Ba O Ba Al Ba O O Ba O O O", "tags": "001110000111110001010111100110010101011101101011111100110110000000000011112222222112121111212222121111112121222222222121111222211122121211112111111111111111111111", "positions_angstrom": [[10.264, 2.8, 5.448], [2.263, 7.018, 6.993], [3.98, 6.317, 10.779], [8.586, 0.261, 13.4], [8.912, 0.428, 8.246], [3.798, 2.827, 8.238], [10.419, 5.594, 7.488], [8.931, 3.667, 5.957], [3.517, 6.931, 5.99], [1.552, 7.253, 16.021], [5.438, 1.526, 10.119], [4.191, 2.557, 9.776], [10.058, 4.015, 12.053], [4.06, 9.854, 10.137], [2.628, 7.058, 8.573], [5.298, 7.05, 7.814], [6.586, 6.3, 8.406], [0.471, 8.195, 15.144], [7.691, 7.498, 8.471], [8.983, 6.394, 10.585], [1.378, 5.684, 6.81], [9.769, 7.824, 13.986], [3.39, 9.404, 11.536], [9.186, 2.584, 9.998], [9.513, 9.392, 13.373], [4.754, 1.205, 6.296], [3.985, 2.627, 6.633], [6.557, 9.641, 10.84], [10.416, 6.715, 12.986], [5.816, 10.239, 8.267], [1.142, 0.468, 6.079], [4.644, 9.118, 12.56], [9.658, 3.0, 8.518], [2.568, 0.103, 12.249], [2.437, 2.69, 6.085], [2.684, 2.667, 12.962], [10.167, 6.987, 8.265], [6.278, 9.042, 12.366], [4.67, 3.84, 10.616], [8.95, 1.064, 14.763], [7.506, 3.908, 5.171], [2.375, 8.23, 11.101], [5.542, 10.409, 9.83], [3.308, 9.922, 7.389], [8.658, 1.511, 12.296], [5.055, 7.336, 6.226], [9.964, 10.024, 8.849], [9.05, 7.406, 9.371], [6.343, 5.726, 9.886], [7.018, 10.219, 13.319], [9.563, 8.871, 9.886], [5.241, 5.335, 10.999], [1.452, 8.335, 6.485], [1.031, 9.946, 8.485], [2.544, 6.846, 10.225], [2.846, 1.971, 10.417], [5.306, 8.948, 6.003], [1.369, 5.868, 10.728], [6.773, 7.587, 12.705], [5.923, 6.235, 5.361], [10.247, 4.506, 8.671], [1.723, 9.815, 7.063], [6.281, 4.722, 5.932], [6.855, 5.044, 7.421], [4.933, 3.802, 6.004], [8.547, 2.899, 7.34], [9.44, 5.187, 6.267], [0.447, 2.175, 7.933], [0.943, 2.064, 6.364], [4.836, 10.209, 6.961], [2.176, 1.641, 11.856], [9.733, 2.509, 11.514], [1.96, 3.063, 18.498], [3.807, 9.249, 17.958], [0.528, 6.537, 23.766], [0.523, 8.979, 23.827], [9.277, 2.591, 23.404], [2.273, 6.586, 21.807], [4.023, 6.536, 23.764], [2.274, 1.339, 21.823], [2.274, 7.832, 23.396], [0.446, 4.4, 17.753], [6.516, 2.033, 15.471], [9.274, 9.311, 22.014], [2.183, 5.543, 18.233], [5.776, 2.591, 23.405], [3.972, 0.072, 20.176], [7.922, 4.09, 18.75], [7.826, 4.421, 14.046], [2.029, 6.87, 19.719], [5.771, 6.59, 21.806], [3.963, 5.371, 20.187], [0.527, 5.173, 22.289], [2.274, 4.057, 22.008], [7.525, 8.979, 23.829], [0.525, 3.735, 23.824], [5.473, 0.15, 17.895], [9.274, 7.835, 23.397], [7.628, 5.406, 20.255], [2.888, 6.832, 15.138], [9.322, 5.593, 18.202], [5.839, 6.088, 15.197], [7.274, 2.247, 19.117], [9.273, 6.875, 19.742], [4.025, 10.425, 22.305], [4.004, 7.883, 19.449], [9.277, 6.587, 21.81], [8.342, 3.071, 15.31], [7.526, 10.427, 22.307], [5.776, 4.061, 22.01], [7.526, 1.293, 23.782], [2.275, 2.588, 23.405], [0.525, 10.425, 22.306], [9.278, 4.057, 22.006], [7.528, 5.173, 22.286], [0.528, 1.292, 23.782], [4.023, 8.977, 23.825], [9.194, 1.076, 19.408], [4.026, 1.291, 23.781], [3.64, 1.22, 15.418], [5.921, 4.7, 18.638], [0.399, 7.987, 19.568], [9.318, 0.204, 17.731], [5.776, 9.315, 22.018], [7.528, 3.736, 23.82], [5.775, 1.343, 21.823], [5.774, 7.833, 23.396], [2.144, 8.155, 17.26], [5.818, 1.002, 19.725], [2.549, 0.301, 17.942], [4.024, 5.173, 22.288], [2.274, 9.312, 22.014], [7.54, 10.485, 20.191], [9.276, 1.338, 21.824], [7.377, 7.606, 19.018], [7.523, 6.538, 23.76], [0.76, 5.861, 16.243], [2.367, 1.354, 19.6], [0.499, 5.486, 20.194], [4.754, 6.278, 17.459], [4.024, 3.734, 23.821], [4.931, 1.756, 16.608], [3.752, 4.271, 18.486], [5.717, 6.572, 19.562], [6.99, 6.087, 13.732], [9.691, 3.033, 18.842], [4.823, 8.702, 16.331], [8.417, 7.246, 14.658], [10.266, 3.362, 16.088], [4.478, 7.077, 15.848], [10.288, 5.734, 11.488], [5.355, 2.488, 13.105], [4.358, 2.391, 19.062], [7.57, 9.104, 16.66], [5.855, 5.004, 16.686], [1.53, 4.656, 14.003], [0.578, 1.621, 11.623], [7.466, 4.212, 16.761], [0.931, 0.499, 15.892], [5.816, 5.171, 12.492], [4.514, 3.789, 16.598], [0.573, 0.553, 20.097]]}, "structure_after_r2SCAN": {"cell_angstrom": [10.5, 10.5, 29.0], "elements": "O Si O Si O O Si Si O Si O Si O O O O Si O O O O Si Si O O O Si O O O O O Si O O O O Si O O O O Si O O Si Si Si O O O Si O O Si O O O O O O Si Si O O O O O Si Si Si Si O Hf O O Hf O O O Hf Hf O O O Hf O Hf O Hf O O Hf O O O O Hf O O O O O Hf Hf O O Hf Hf O O Hf Hf O Hf O O Hf O O O O O O O O Hf O Hf O Hf O O O O O O Hf O O O Hf Hf Hf Al O O O O Al Al Ba O Ba Al Ba O O Ba O O O", "tags": "001110000111110001010111100110010101011101101011111100110110000000000011112222222112121111212222121111112121222222222121111222211122121211112111111111111111111111", "positions_angstrom": [[10.264, 2.8, 5.448], [2.263, 7.018, 6.993], [3.96, 6.374, 10.766], [8.483, 0.34, 13.306], [8.906, 0.42, 8.273], [3.798, 2.827, 8.238], [10.419, 5.594, 7.488], [8.931, 3.667, 5.957], [3.517, 6.931, 5.99], [1.456, 7.432, 15.833], [5.35, 1.555, 10.134], [4.11, 2.585, 9.783], [10.036, 4.037, 12.027], [4.013, 9.864, 10.108], [2.628, 7.058, 8.573], [5.298, 7.05, 7.814], [6.586, 6.3, 8.406], [0.377, 8.386, 14.988], [7.691, 7.498, 8.471], [8.942, 6.371, 10.552], [1.378, 5.684, 6.81], [9.693, 7.934, 13.854], [3.329, 9.422, 11.501], [9.137, 2.609, 9.976], [9.417, 9.49, 13.213], [4.754, 1.205, 6.296], [3.985, 2.627, 6.633], [6.521, 9.723, 10.819], [10.375, 6.807, 12.902], [5.816, 10.239, 8.267], [1.142, 0.468, 6.079], [4.583, 9.149, 12.529], [9.658, 3.0, 8.518], [2.5, 0.122, 12.202], [2.437, 2.69, 6.085], [2.577, 2.679, 12.927], [10.167, 6.987, 8.265], [6.214, 9.092, 12.309], [4.56, 3.875, 10.626], [8.838, 1.149, 14.666], [7.506, 3.908, 5.171], [2.317, 8.244, 11.083], [5.487, 10.449, 9.811], [3.308, 9.922, 7.389], [8.523, 1.588, 12.219], [5.055, 7.336, 6.226], [9.966, 10.012, 8.857], [9.046, 7.402, 9.362], [6.311, 5.699, 9.87], [6.921, 10.26, 13.305], [9.572, 8.855, 9.891], [5.19, 5.358, 10.976], [1.452, 8.335, 6.485], [1.031, 9.946, 8.485], [2.513, 6.86, 10.214], [2.744, 2.0, 10.385], [5.306, 8.948, 6.003], [1.351, 5.869, 10.725], [6.733, 7.632, 12.55], [5.923, 6.235, 5.361], [10.247, 4.506, 8.671], [1.723, 9.815, 7.063], [6.281, 4.722, 5.932], [6.855, 5.044, 7.421], [4.933, 3.802, 6.004], [8.547, 2.899, 7.34], [9.44, 5.187, 6.267], [0.447, 2.175, 7.933], [0.943, 2.064, 6.364], [4.836, 10.209, 6.961], [2.079, 1.653, 11.821], [9.665, 2.546, 11.489], [1.833, 3.321, 18.318], [3.684, 9.49, 17.713], [0.363, 6.87, 23.543], [0.358, 9.311, 23.604], [9.113, 2.923, 23.182], [2.109, 6.919, 21.584], [3.859, 6.868, 23.541], [2.11, 1.671, 21.6], [2.109, 8.165, 23.173], [0.307, 4.633, 17.564], [6.434, 2.192, 15.382], [9.109, 9.644, 21.791], [2.037, 5.79, 18.026], [5.612, 2.923, 23.182], [3.816, 0.401, 19.983], [7.785, 4.363, 18.57], [7.795, 4.553, 13.923], [1.873, 7.159, 19.467], [5.607, 6.923, 21.583], [3.817, 5.65, 19.958], [0.362, 5.506, 22.066], [2.11, 4.389, 21.785], [7.361, 9.312, 23.606], [0.36, 4.068, 23.601], [5.348, 0.357, 17.715], [9.11, 8.167, 23.174], [7.47, 5.715, 20.037], [2.792, 7.024, 14.951], [9.186, 5.843, 17.991], [5.763, 6.306, 15.047], [7.121, 2.525, 18.938], [9.114, 7.165, 19.498], [3.86, 10.758, 22.082], [3.876, 8.179, 19.236], [9.113, 6.919, 21.587], [8.261, 3.218, 15.195], [7.361, 10.759, 22.084], [5.612, 4.394, 21.787], [7.362, 1.626, 23.559], [2.111, 2.921, 23.182], [0.36, 10.758, 22.083], [9.114, 4.389, 21.783], [7.364, 5.506, 22.064], [0.364, 1.624, 23.559], [3.858, 9.31, 23.602], [9.032, 1.358, 19.202], [3.862, 1.624, 23.558], [3.561, 1.423, 15.325], [5.789, 4.958, 18.431], [0.237, 8.266, 19.301], [9.158, 0.497, 17.528], [5.611, 9.648, 21.795], [7.364, 4.068, 23.597], [5.611, 1.675, 21.6], [5.61, 8.166, 23.173], [2.03, 8.327, 17.085], [5.676, 1.262, 19.522], [2.36, 0.483, 17.767], [3.86, 5.505, 22.066], [2.109, 9.644, 21.791], [7.386, 10.759, 19.98], [9.111, 1.67, 21.601], [7.219, 7.887, 18.762], [7.358, 6.871, 23.537], [0.653, 6.04, 16.026], [2.196, 1.597, 19.373], [0.346, 5.792, 19.974], [4.623, 6.538, 17.27], [3.86, 4.066, 23.598], [4.82, 2.029, 16.509], [3.618, 4.545, 18.264], [5.572, 6.862, 19.327], [6.943, 6.192, 13.628], [9.545, 3.299, 18.66], [4.685, 8.939, 16.084], [8.342, 7.364, 14.522], [10.181, 3.515, 15.931], [4.386, 7.3, 15.638], [10.253, 5.752, 11.459], [5.269, 2.488, 13.026], [4.25, 2.62, 18.7], [7.41, 9.449, 16.375], [5.753, 5.243, 16.518], [1.584, 4.782, 13.886], [0.473, 1.599, 11.626], [7.348, 4.408, 16.588], [0.845, 0.702, 15.666], [5.743, 5.207, 12.471], [4.384, 4.068, 16.366], [0.409, 0.828, 19.892]]}, "run_times": ["melt and quench of 2 cells with the learned potential PET-MAD, 64 runs (162 atoms): 2,515 to 5,271 s each on 4 vCPUs (AMD EPYC, Intel Xeon).", "r²SCAN relaxation, 128 runs (162 atoms): 84 to 915 s each on 16 vCPUs (AMD EPYC, Intel Xeon).", "HSE06 single point, 4 runs (162 atoms): 379 to 1,149 s each on 16 vCPUs (AMD EPYC, Intel Xeon)."]}